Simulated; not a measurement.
{"material": "amorphous Sb₄₀Se₃₁Te₂₉", "family": "selector and phase-change alloys", "design": {"base": "Sb", "second": "Te", "second_percent": 29, "third": "Se", "third_percent": 31, "fourth": null, "fourth_percent": 0}, "nominal_atomic_percent": {"Sb": 40.0, "Se": 31.0, "Te": 29.0}, "method": "One cell of this glass, which learned potentials quenched from the melt and DFT then relaxed. One cell's values scatter about the glass's. The melts were cooled under a load, which was chosen to bring six trial glasses near their measured densities. So fast a quench leaves more disorder than a real glass has, and the composition may really crystallise or unmix. VASP then calculated the cells in r²SCAN+rVV10 at one k-point, without spin. A cell counts as relaxed if no force is over 0.15 eV/Å. A learned potential proposes how the ions follow a strain or a field, and directions in which it slides are pinned. That can leave one cell's modulus a fifth too high. The moduli are Voigt's averages, an upper bound. Neighbours are counted within 0.4 Å of the sum of their covalent radii but not across four-membered rings, and their means are over the atoms. The mean bond length averages each kind of bond's median. The formation energy is from the elements' crystals and molecules, whose runs had their own cutoff and k-meshes, with no correction. The electrons' responses are plain r²SCAN's. The spectrum is of independent electrons on a finer mesh, with the empty bands raised by HSE06's shift. Tauc's line is fitted where α is 100,000 to 400,000 per cm. The index is at 1550 nm, from that spectrum alone. The index leaves out the defects' absorption, below the Tauc gap or under 0.25 eV in r²SCAN. A nearly gapless cell's index can be a fifth from the others'.", "check_against_measurements": {"summary": "Against measurements on chalcogenide films and glasses, this method's mean error, and its root-mean-square error in a change, were: density 3% low and 4% (32 cases, and 1 with no value); Young's modulus 14% low and 20% (32 cases); index 7% high and 11% (18 cases); dielectric constant κ 4% high and 24% (8 cases, and 2 with no value); Tauc gap 22% low and 29% (27 cases). Over amorphous materials of all sorts, they were 1% high and 2% for 50 bond lengths, and 1% high and 13% for 53 coordination numbers. Between like materials the Tauc gap did no better than predicting no change. There were too few cases to judge dielectric constant κ. No formation energy or thermal conductivity was compared.", "properties": {"density": {"bar": "met", "least_change_taken_as_resolved": "10%"}, "Young's modulus": {"bar": "missed, with an error in a change of 20%, against a bar of 13% and 44% for predicting no change", "least_change_taken_as_resolved": "22%"}, "refractive index": {"bar": "missed, with an error in a change of 11%, against a bar of 3.5% and 22% for predicting no change", "least_change_taken_as_resolved": "13%"}, "mean bond length": {"bar": "missed, with an error in a change of 2.7% among films, against a bar of 2% and 22% for predicting no change", "least_change_taken_as_resolved": "4%"}, "mean coordination number": {"bar": "missed, with an error in a change of 13% (15% among films), against a bar of 10% and 69% for predicting no change", "least_change_taken_as_resolved": "17%"}}, "failed": {"Tauc gap, between like materials": "an error in a change of 29%, against a bar of 9% and 24% for predicting no change"}}, "atoms_in_the_cell": {"Sb": 40, "Se": 31, "Te": 29}, "density_g_per_cm3": 5.53, "youngs_modulus_gpa": 21.267, "mean_coordination": 2.56, "mean_bond_length_angstrom": 2.773, "formation_energy_ev_per_atom": -0.103, "static_dielectric_constant": 35.204, "refractive_index": 3.993, "tauc_gap_ev": 1.046, "bulk_modulus_gpa": 18.044, "shear_modulus_gpa": 8.157, "electronic_dielectric_constant": 14.693, "hse06_gap_between_levels_at_gamma_ev": 1.173, "failures": [], "structure_from_the_learned_potential": {"cubic_cell_side_angstrom": 14.73, "positions_angstrom": {"Sb": [[10.447, 3.826, 3.777], [0.61, 8.562, 10.12], [14.591, 1.86, 12.721], [3.159, 3.636, 3.899], [2.204, 10.909, 7.019], [6.034, 7.669, 9.676], [8.025, 13.772, 11.178], [1.817, 5.249, 13.834], [1.879, 9.758, 3.185], [7.667, 10.91, 11.732], [10.835, 0.598, 13.34], [14.071, 14.703, 1.722], [2.13, 13.74, 1.434], [6.299, 5.661, 5.964], [14.033, 3.407, 5.342], [9.487, 4.152, 7.176], [1.43, 14.52, 5.716], [6.737, 7.717, 2.252], [13.741, 13.02, 8.473], [11.745, 9.76, 9.138], [7.888, 0.709, 4.793], [11.707, 11.423, 12.622], [11.564, 11.682, 1.316], [12.747, 4.236, 0.559], [2.022, 0.83, 10.22], [5.013, 2.956, 12.247], [10.877, 11.106, 5.835], [8.116, 12.032, 2.83], [8.421, 4.164, 14.534], [8.826, 8.724, 0.565], [6.918, 0.821, 0.597], [13.719, 5.065, 9.247], [5.419, 12.177, 9.057], [0.406, 7.424, 6.249], [3.994, 8.996, 14.109], [14.197, 7.462, 1.665], [8.225, 4.378, 10.535], [5.14, 3.351, 7.89], [6.033, 9.821, 5.66], [2.028, 11.976, 12.21]], "Se": [[14.354, 9.504, 7.757], [4.425, 10.806, 12.285], [13.636, 5.233, 2.915], [5.411, 4.842, 10.517], [7.599, 13.677, 8.644], [9.186, 5.688, 12.609], [10.751, 3.89, 9.387], [10.517, 8.808, 6.965], [13.761, 13.563, 5.91], [0.256, 2.751, 0.427], [12.56, 9.834, 14.511], [1.352, 6.333, 8.866], [8.352, 6.614, 9.076], [1.85, 13.3, 9.096], [2.03, 7.312, 2.025], [4.767, 7.133, 7.464], [1.644, 4.549, 5.856], [13.035, 13.984, 13.856], [13.69, 11.194, 11.06], [7.581, 2.454, 7.991], [10.613, 14.225, 10.959], [2.325, 12.716, 3.874], [11.007, 12.337, 8.215], [2.942, 8.897, 5.439], [3.165, 9.82, 9.103], [7.448, 2.105, 12.566], [0.796, 1.418, 3.789], [1.337, 3.838, 11.666], [13.505, 12.333, 2.844], [14.265, 6.391, 13.819], [4.577, 5.865, 4.076]], "Te": [[12.696, 7.273, 10.704], [6.504, 7.709, 13.44], [8.327, 12.207, 14.355], [10.898, 1.99, 5.952], [4.603, 2.37, 0.934], [13.967, 9.242, 4.221], [4.778, 1.097, 9.726], [10.386, 9.695, 2.966], [13.033, 0.947, 9.281], [11.355, 2.056, 1.831], [7.703, 3.236, 3.504], [12.701, 5.806, 6.688], [2.845, 14.638, 12.943], [2.911, 7.29, 12.134], [7.314, 10.08, 8.704], [5.4, 10.2, 2.789], [8.079, 7.686, 4.803], [0.309, 2.248, 7.82], [10.072, 14.047, 3.549], [1.215, 11.387, 0.148], [4.639, 12.492, 6.362], [9.974, 9.328, 11.506], [9.813, 6.164, 1.401], [12.008, 3.066, 12.447], [5.601, 5.011, 14.656], [5.681, 13.4, 13.94], [4.533, 1.769, 5.48], [6.041, 14.12, 3.01], [8.076, 11.875, 5.693]]}}, "structure_relaxed_by_dft": {"cubic_cell_side_angstrom": 14.901, "positions_angstrom": {"Sb": [[10.525, 3.974, 3.732], [0.552, 8.73, 10.361], [0.042, 1.834, 12.956], [3.131, 3.614, 3.947], [2.237, 11.099, 7.132], [5.948, 7.751, 9.667], [8.32, 13.889, 11.322], [1.795, 5.347, 14.178], [1.451, 9.917, 3.33], [7.778, 11.028, 11.917], [11.211, 0.322, 13.448], [13.972, 14.721, 1.762], [1.968, 14.12, 1.55], [6.26, 5.696, 5.974], [14.268, 3.507, 5.479], [9.509, 4.229, 7.221], [1.48, 14.807, 5.729], [6.668, 7.934, 2.371], [13.98, 13.26, 8.526], [11.893, 9.922, 9.141], [8.145, 0.807, 4.853], [11.867, 11.359, 12.799], [11.716, 11.572, 1.282], [12.878, 4.165, 0.471], [2.115, 0.894, 10.361], [5.12, 3.052, 12.413], [11.041, 11.253, 5.777], [8.183, 12.271, 2.885], [8.55, 4.24, 14.612], [8.849, 8.772, 0.684], [7.079, 0.863, 0.491], [13.981, 5.172, 9.505], [5.553, 12.242, 9.185], [0.453, 7.51, 6.501], [4.079, 9.053, 14.291], [14.143, 7.426, 1.74], [8.306, 4.515, 10.605], [5.187, 3.392, 8.07], [6.09, 9.982, 5.806], [2.107, 12.152, 12.492]], "Se": [[14.556, 9.643, 7.94], [4.415, 10.84, 12.421], [13.766, 5.075, 2.89], [5.346, 4.907, 10.561], [7.678, 13.888, 8.831], [9.398, 5.728, 12.694], [10.759, 4.037, 9.454], [10.719, 8.958, 6.897], [14.006, 13.749, 5.963], [0.196, 2.668, 0.529], [12.862, 9.807, 14.652], [1.367, 6.435, 9.169], [8.304, 6.733, 9.111], [1.823, 13.567, 9.194], [1.823, 7.565, 2.097], [4.735, 7.256, 7.407], [1.695, 4.66, 5.903], [13.46, 13.996, 14.051], [13.755, 11.219, 11.097], [7.663, 2.515, 8.067], [10.988, 14.092, 11.078], [2.305, 12.998, 3.886], [11.233, 12.418, 8.165], [2.856, 9.178, 5.41], [3.241, 10.017, 9.196], [7.543, 2.166, 12.634], [0.719, 1.526, 3.854], [1.445, 3.885, 12.008], [13.593, 12.305, 2.863], [14.392, 6.5, 14.109], [4.594, 5.844, 4.043]], "Te": [[12.904, 7.425, 10.879], [6.612, 7.835, 13.51], [8.438, 12.237, 14.455], [10.956, 2.108, 5.972], [4.778, 2.423, 0.877], [13.888, 9.057, 4.498], [4.872, 1.104, 9.789], [10.552, 9.657, 2.985], [13.2, 0.977, 9.339], [11.057, 2.231, 1.607], [7.773, 3.313, 3.537], [12.941, 5.932, 6.937], [3.035, 14.812, 13.009], [2.877, 7.319, 12.416], [7.367, 10.108, 8.689], [5.534, 10.491, 2.9], [8.053, 7.736, 4.868], [0.319, 2.306, 7.971], [10.231, 14.292, 3.518], [1.55, 11.587, 0.295], [4.718, 12.638, 6.503], [10.063, 9.415, 11.617], [9.96, 6.219, 1.323], [12.268, 2.831, 12.557], [5.707, 5.169, 14.691], [5.916, 13.554, 13.995], [4.543, 1.8, 5.533], [6.216, 14.391, 3.018], [8.198, 12.012, 5.704]]}}, "run_times": ["melt and quench on a learned NEP in LAMMPS, and an anneal on PET-MAD-S 1.6, 6 runs (100 atoms): 837 to 2,028 s each on 4 vCPUs (AMD EPYC, Intel Xeon).", "r²SCAN+rVV10 relaxation in VASP, 5 runs (100 atoms): 741 to 2,403 s each on 16 vCPUs (AMD EPYC, Intel Xeon).", "r²SCAN response to a field in VASP, 2 runs (100 atoms): 2,993 to 20,993 s each on 16 vCPUs (AMD EPYC).", "r²SCAN+rVV10 force constants in VASP, 2 runs (100 atoms): 716 to 1,080 s each on 16 vCPUs (AMD EPYC).", "r²SCAN+rVV10 elastic constants in VASP, 5 runs (100 atoms): 1,078 to 1,987 s each on 16 vCPUs (AMD EPYC).", "HSE06 levels in VASP, 3 runs (100 atoms): 226 to 389 s each on 16 vCPUs (AMD EPYC, Intel Xeon).", "r²SCAN optical spectrum in VASP, 3 runs (100 atoms): 738 to 1,004 s each on 16 vCPUs (AMD EPYC).", "r²SCAN response to a field in VASP, with no result: 5,368 s on 16 vCPUs (Intel Xeon)."]}